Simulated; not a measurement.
{"formula": "V6Mo5Co", "space_group": "Immm", "property": "orbital make-up of the electronic states", "method": {"name": "r²SCAN, with Löwdin's projections of the states", "program": "our DFT code", "known_error": "In our tests on 61 crystals, our DFT code and VASP agreed within 0.05 eV on a centre and 1 point on a share nine times in ten, but another choice of orbitals often changes a share by 10 to 60% of itself, and typically moves a centre by 0.1 eV, or by 0.3 for an early metal's d and 0.7 for a metal's p."}, "notes": ["Our DFT code projects the states on free atoms' orbitals, made orthogonal by Löwdin's method, and our own script averages over energy, so counts and shares are approximate.", "A shell's centre is the mean energy of the middle 80% of its filled states, over all its element's atoms, and its marks are the means around their 10% and 90% points. Its count includes its share of the bonds, so a formally empty shell has one too.", "Energies are from the Fermi level, and states are counted down to −12 eV, or −17 for V 3d and Mo 4d. A shell may have gaps between its marks, so its centre is a mean and needn't be a level. Weight in a distant band can pull a mark far out, and the centre too.", "Densities of states are of both spins, and are converged to about 5%, except beside narrow peaks and in dips. Those at the Fermi level are averaged over about 0.1 eV, so beside a steep edge they take in its tail.", "The rest of the states lies in shells that aren't named, such as most elements' outer s, or in no orbital, as between the atoms. Most metals' empty p shells aren't projected on, so their neighbours' counts and shares take in part of that weight.", "The remaining notes are on the crystal's structure and ground state.", "r²SCAN puts the magnetic metals Cr, Fe and Co too low in energy beside many of their compounds, so one that has been made can seem unstable, most of all where that element is among its competing phases.", "r²SCAN can give a metal moments that are too large, or that the real one lacks, and can choose the wrong order."], "structure": {"cell": {"a": 4.28, "b": 6.056, "c": 12.872}, "sites": [["V", "4g", 0, 0.2504, 0], ["V", "8l", 0, 0.2501, 0.3343], ["Mo", "2b", 0, 0.5, 0.5], ["Mo", "4i", 0, 0, 0.1674], ["Mo", "4j", 0.5, 0, 0.3379], ["Co", "2c", 0.5, 0.5, 0]], "relaxed_in": "r²SCAN", "starting_structure": "a guess, made by putting other elements into a known structure and scaling its cell"}, "values": {"filled_shells": {"V 3d": {"electrons_per_atom": 3.9, "centre_eV": -1.84, "lower_mark_eV": -3.7, "upper_mark_eV": -0.5}, "Mo 4d": {"electrons_per_atom": 5.4, "centre_eV": -2.33, "lower_mark_eV": -4.0, "upper_mark_eV": -0.7}, "Co 3d": {"electrons_per_atom": 7.7, "centre_eV": -2.33, "lower_mark_eV": -3.7, "upper_mark_eV": -0.9}}, "states_at_the_fermi_level_per_eV_per_atom": 0.6, "mean_states_per_eV_per_atom_in_ranges_from_the_fermi_level": {"−1.5 to 0 eV": 1.26, "−0.3 to 0 eV": 0.69, "0 to 0.3 eV": 0.65, "0 to 1.5 eV": 0.85}, "shares_at_the_fermi_level_percent": {"V 3d": 44, "Mo 4d": 31, "Co 3d": 9, "the rest": 16}, "states_at_the_fermi_level_per_eV_per_atom_of_its_element": {"V 3d": 0.53, "Mo 4d": 0.45, "Co 3d": 0.66}}, "ground_state": {"method": "r²SCAN", "program": "our DFT code", "energy_above_hull_meV_per_atom": 30, "magnetic_order": "ferromagnetic"}, "notes_on_the_results": {"notes": ["Within 1.5 eV of the Fermi level the density of states, per eV and atom and averaged over about 0.1 eV, is highest (1.65) at −0.85 eV. Within 1.5 eV of the Fermi level it is lowest (0.56) at +0.55 eV."]}, "run_times": {"this_property": ["Our DFT code, r²SCAN single point with density of states (12 atoms, 9×9×9 k-mesh, 16×16×16 k-mesh for the density of states, spin-polarised): 2.5 min on 16 vCPUs (AMD EPYC)."]}}